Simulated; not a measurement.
{"formula": "Mg2B2O5", "space_group": "P-1", "property": "doping limits", "method": {"name": "r²SCAN supercells of the charged native defects, at one k-point, corrected for their size, and set against HSE06's band edges", "program": "VASP 6.6.1, with our DFT code for the band edges and the permittivity, and pydefect 0.10.1 for the correction", "known_error": "Where two crystals' limits differed by 0.75 eV or more, the one with the lower value had reached the higher measured carrier density in 26 of 26 p-type pairs, mostly against three oxides, and 36 of 47 n-type ones, and in wide gaps the limits can be too hopeful by 0.7 eV or more."}, "notes": ["The limits are from vacancies of Mg, B and O; the vacancy of a whole B₂O₅ ion; interstitial Mg, B and O; the antisites O on Mg, O on B, Mg on O, B on O, B on Mg and Mg on B. Of the sites of O, only three were calculated. Net charges are in brackets, with any spin. With its electrons paired, each is taken at its usual charges, or, if it has none, at growing charges of both signs, up to one that is too great for it, and beyond 4 only as far as its ions' full charges lead. Unpaired electrons are tried where one of those states has a level for them. A listed state needn't be the defect's stable one anywhere in the gap, and at a high charge may include carriers that the host traps beside it. No molecular ion was calculated as an interstitial. The supercell has 108 atoms, and its images lie 10.3 Å apart. There, at one mean-value k-point, away from Γ, VASP relaxed 129 defect structures with PBEsol, and then, with r²SCAN, each defect's best at each charge that it held. A relaxation stops, often at its first step in the second functional, once it is predicted to gain under 4 meV more in the first or 8 meV in the second, and that gain is counted. One that runs out of steps may have up to 50 meV left. The size correction (after Kumagai and Oba) uses a static permittivity of 6.2 to 7.3 by axis.", "A limit is the Fermi level at which the first of these native defects costs nothing, and says nothing of whether a dopant dissolves or is shallow.", "The remaining notes are on the crystal's structure and ground state.", "The gap in r²SCAN is typically 20 to 30% too narrow, by our tests."], "caution": "Some of these results are doubtful; see the notes after them.", "values": {"host_band_gap_eV": 7.17, "p_type_limit_above_valence_band_eV": 0.58, "n_type_limit_below_conduction_band_eV": 1.55, "growth_for_these_limits": "the best for each doping", "are_only_lower_bounds": true}, "structure": {"cell": {"a": 3.111, "b": 6.162, "c": 9.202, "alpha": 104.43, "beta": 90.26, "gamma": 92.08}, "sites": [["Mg", "2i", 0.2313, 0.2098, 0.3543], ["Mg", "2i", 0.2657, 0.6271, 0.8973], ["B", "2i", 0.1644, 0.1205, 0.8308], ["B", "2i", 0.1995, 0.6817, 0.3569], ["O", "2i", 0.0632, 0.8618, 0.3001], ["O", "2i", 0.2357, 0.3042, 0.9466], ["O", "2i", 0.2416, 0.4775, 0.2583], ["O", "2i", 0.2708, 0.7249, 0.5053], ["O", "2i", 0.2771, 0.9069, 0.8197]], "relaxed_in": "r²SCAN", "starting_structure": "a measured one from the Crystallography Open Database"}, "ground_state": {"method": "r²SCAN", "program": "our DFT code", "energy_above_hull_meV_per_atom": 0, "magnetic_order": "none"}, "notes_on_the_results": {"notes": ["Aligned by the mean electrostatic potential, HSE06's valence-band top lies 0.91 eV below r²SCAN's, and its conduction-band bottom 0.25 eV above r²SCAN's, whose gap is 6.02 eV with the supercell's settings. The chemical potentials are bounded by the crystal's competing phases, calculated in our DFT code with r²SCAN at 0 K, and by O₂ at 1000 K and 1 bar, with free energies from CODATA and the NIST-JANAF tables. Any lower form of its own formula is ignored.", "p-type limit: 0.58 eV, counted from the valence-band top into the gap. With the Fermi level there, interstitial Mg (2+) and interstitial B (3+) cost nothing. This is in the growth that favours p-type doping most, with chemical potentials, counted from the elements at 0 K, of −5.22 eV for Mg, −4.85 eV for B and −1.10 eV for O, in equilibrium with O₂ gas at 1000 K and 1 bar and solid MgB₄O₇ from the Materials Project.", "In that growth, with the Fermi level at the valence-band top, the formation energies, in the order in which the donors would pin it, are −1.17 eV for interstitial Mg (2+), −1.74 eV for interstitial B (3+), −0.96 eV for the O vacancy (2+), −0.82 eV for the B₂O₅ vacancy (4+), 0.06 eV for B on Mg (+), 1.37 eV for B on O (5+), 1.17 eV for Mg on O (4+), 2.96 eV for B on O (4+, spin 1/2), 2.25 eV for the B₂O₅ vacancy (3+, spin 1/2), 2.76 eV for Mg on O (3+, spin 1/2), 2.55 eV for interstitial B (2+, spin 1/2), 3.85 eV for B on O (3+), 3.66 eV for Mg on O (2+), 2.55 eV for the O vacancy (+, spin 1/2), 5.49 eV for B on O (2+, spin 1/2), 4.46 eV for O on B (+), 5.54 eV for O on Mg (+, spin 1/2), 7.95 eV for Mg on O (+, spin 1/2) and 9.11 eV for B on O (+). Interstitial Mg (2+) has 5 O at 1.96 to 2.18 Å and 2 B at 2.30 to 2.34 Å.", "n-type limit: 1.55 eV, counted from the conduction-band bottom into the gap. With the Fermi level there, interstitial O (2−) costs nothing. This is in the growth that favours n-type doping most, with chemical potentials, counted from the elements at 0 K, of −1.67 eV for Mg, −0.14 eV for B and −4.40 eV for O, in equilibrium with solid Mg₃(BO₃)₂ from the Materials Project and solid B₆O from the Materials Project.", "In that growth, with the Fermi level at the conduction-band bottom, the formation energies, in the order in which the acceptors would pin it, are −3.09 eV for interstitial O (2−), −2.64 eV for the Mg vacancy (2−), −4.01 eV for O on Mg (4−), −1.35 eV for the B vacancy (3−), −0.01 eV for O on Mg (3−, spin 1/2), 0.36 eV for B on O (3−), 0.25 eV for B on O (2−, spin 1/2), 0.39 eV for Mg on B (−), 3.45 eV for O on B (5−), 1.45 eV for the B vacancy (2−, spin 1/2), 3.93 eV for Mg on O (4−), 3.27 eV for Mg on O (3−, spin 1/2), 3.79 eV for O on B (3−), 1.40 eV for B on O (−), 3.31 eV for Mg on O (2−), 3.42 eV for O on Mg (2−), 1.99 eV for interstitial O (−, spin 1/2), 2.64 eV for the Mg vacancy (−, spin 1/2), 5.57 eV for O on B (2−, spin 1/2), 4.64 eV for Mg on O (−, spin 1/2), 7.97 eV for O on Mg (−, spin 1/2) and 8.80 eV for O on B (−). Where a defect costs more at a greater charge, by these energies it never takes that charge with the Fermi level in the gap. For a lower form of O on B (5−) there is only a rough estimate from PBEsol, by which it would pin the Fermi level later. Interstitial O (2−) has 3 B at 1.50 to 1.55 Å, and one O atom has moved 0.9 Å away from it.", "HSE06 often falls short in a gap this wide. DD-RSH-CAM, a hybrid whose exact exchange follows the crystal's screening in r²SCAN, puts the band edges 9.7 eV apart, by our DFT code and without spin–orbit coupling. In oxides that is often 0.5 eV or more too wide. With its edges in place of HSE06's, the same defects would give a p-type limit of 2.46 eV and an n-type limit of 2.20 eV. That can't be trusted across so large a difference, but the limits from HSE06 are probably too hopeful.", "O on Mg (2+), O on B (3+), O on B (2+) and B on Mg (2+) are left out, since each doesn't hold that charge here, and takes electrons from the valence band or from distant atoms. O on B (4−) and O on B (6−) are left out, since each doesn't hold that charge here, and gives electrons to the conduction band or to distant atoms. Whether a defect holds a charge was tested only in PBEsol or r²SCAN, so a state that is left out might be held with the Fermi level between r²SCAN's band edge and HSE06's. The p-type limit lies beyond r²SCAN's own band edge, so such a state could pin the Fermi level sooner.", "A self-trapped hole in the perfect crystal, which isn't counted here, costs nothing with the Fermi level 1.12 eV above the valence-band top, so by this method it pins the Fermi level there first."]}, "run_times": {"this_property": ["Our DFT code, r²SCAN single point (18 atoms, 60 k-points): 12 s on 4 vCPUs (AMD EPYC).", "Our DFT code, HSE06 single point with band energies (18 atoms, 30 k-points, bands at 1 k-point): 47 s on 16 vCPUs (AMD EPYC).", "Our DFT code, r²SCAN single point with band energies (18 atoms, 120 k-points, bands at 4 k-points): 9 s on 16 vCPUs (AMD EPYC).", "Our DFT code, r²SCAN DFPT Γ-point phonons, permittivity and Born charges with their ground state (18 atoms, 60 k-points, further k-points of its own for the field's response): 32 s on 16 vCPUs (AMD EPYC).", "pydefect, finite-size charge corrections, 170 runs: 2 to 5 s each on 4 vCPUs, summing to 8.9 min.", "Our DFT code, r²SCAN DFPT permittivity and Born charges with their ground state (18 atoms, 60 k-points, further k-points of its own for the field's response): 15 s on 16 vCPUs (AMD EPYC).", "Our DFT code, RPA@r²SCAN dielectric matrix at one q-point with its ground state (18 atoms, 4 k-points, 712 empty bands, 150 eV screening cutoff): 13 s on 16 vCPUs (AMD EPYC).", "Our DFT code, DD-RSH-CAM single point (18 atoms, 30 k-points): 37 s on 16 vCPUs (AMD EPYC).", "Our DFT code, DD-RSH-CAM's screened stand-in single point with band energies (18 atoms, 30 k-points, bands at 1 k-point): 58 s on 16 vCPUs (AMD EPYC).", "Its runs, timed or not, include those on the perfect crystal, and any on an element, but not those behind its hull of competing phases."]}}